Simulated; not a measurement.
{"formula": "ZrTiSnO6", "space_group": "P4_2nm", "property": "Mössbauer parameters", "of": {"nucleus": "119Sn"}, "method": {"name": "r²SCAN", "program": "dft", "known_error": "In our tests its isomer shifts missed 27 measured ones by 0.12 mm/s on average, and its splittings were typically a quarter off, and too large for tin(II)."}, "notes": ["The parameters are for atoms at rest. Velocities are for the γ ray of 23.87 keV. The splitting has the sign of eQVzz, for the excited level's tabulated quadrupole moment Q of −132 mb (Stone, IAEA, INDC(NDS)-0833, 2021).", "The isomer shift is against CaSnO₃ or SnO₂, from the density at the nucleus by a straight line that is fitted to the measured shifts of 27 sites. How well it ranks similar crystals hasn't been tested.", "Spin–orbit coupling is left out, which can move the gradients at and beside Sn. In our tests it moved some heavy elements' by next to nothing, and Bi's in Bi₂Se₃ by over half.", "The remaining notes are on the crystal's structure and ground state.", "The gap in r²SCAN is typically 20 to 30% too narrow, by our tests."], "values": {"sites": {"Sn": {"isomer_shift_mm_per_s": 0.06, "quadrupole_splitting_mm_per_s": 0.4, "Vzz_1e21_V_per_m2": -4.83, "asymmetry": 0.06, "Vzz_axis": "along c"}}}, "structure": {"cell": {"a": 4.747, "c": 9.418}, "sites": [["Zr", "2a", 0, 0, 0], ["Ti", "2a", 0, 0, 0.3313], ["Sn", "2a", 0, 0, 0.6669], ["O", "4c", 0.1888, 0.1888, 0.4948], ["O", "4c", 0.1922, 0.1922, 0.1763], ["O", "4c", 0.2048, 0.2048, 0.8312]], "relaxed_in": "r²SCAN", "starting_structure": "a calculated one from the Alexandria database"}, "ground_state": {"method": "r²SCAN", "program": "dft", "energy_above_hull_meV_per_atom": 62, "magnetic_order": "none"}, "notes_on_the_results": {"notes": ["By Löwdin's projections, Sn's valence shell holds 0.80 s and 1.46 p electrons, of which the p orbital along the axis of Vzz holds 0.50 electrons, and the two across it 0.48 each on average. These counts move charge from anions to cations, so they compare only between sites with like neighbours, and to about 0.03 electron. In our tests an imbalance of under 0.2 electron followed the gradient poorly. In a few test crystals an s electron was worth about +3.6 mm/s of shift, and a p electron −0.4."]}, "run_times": {"this_property": ["r²SCAN single point with electric field gradients (18 atoms, 192 k-points): 22 s on 4 vCPUs (AMD EPYC).", "r²SCAN single point (18 atoms, 192 k-points): 30 s on 4 vCPUs (AMD EPYC).", "Together these used 3.5 vCPU-minutes."]}}